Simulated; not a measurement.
{"formula": "Ba2YTiO6", "space_group": "Fm-3m", "property": "relaxed structure and formation energy", "method": {"name": "r²SCAN", "program": "dft", "known_error": "On oxides and halides in our tests, it missed measured formation enthalpies by 0.07 eV per atom and volumes by 1% on average. Its competing phases and elements may have used any of our builds. Put on one zero, their energies agreed within 0.13 meV per atom in nine of ten, but about one magnetic run in fifty ended in another state."}, "notes": ["A learned potential took the relaxation's first steps, and DFT finished it. No distortion of lower symmetry was looked for, except any that an order of spins or orbitals brings, so the crystal may be unstable against one.", "The hull is built from a list of measured and predicted phases of these elements, in the same method. Most of those were relaxed by a learned potential and then loosely by DFT, which in a few left the potential's cell as it was.", "In our tests the cohesive energies of 22 transition metals missed by 0.4 eV per atom on average, and a compound carries its elements' errors in proportion.", "The states at the Fermi level are averaged over about 0.1 eV.", "The formation energy is relative to bcc Ba, hcp Y (ferromagnetic in r²SCAN, unlike the real metal; the moments lower that metal by about 40 meV per Y atom), ω-Ti (lower in r²SCAN than its usual form) and O₂ molecules.", "Our list of phases has no other structure of this formula, so none was compared.", "r²SCAN can give a metal moments that are too large, or that the real one lacks, and can choose the wrong order."], "caution": "Some of these results are doubtful; see the notes after them.", "values": {"formation_energy_eV_per_atom": -3.216, "energy_above_hull_meV_per_atom": 74, "cohesive_energy_eV_per_atom": 6.21, "band_gap_eV": 0.0, "states_at_fermi_level_per_eV_per_atom": 0.45, "unenhanced_sommerfeld_coefficient_mJ_per_K2_per_mol_of_atoms": 1.06, "density_g_per_cm3": 5.71, "volume_Å3_per_atom": 14.77, "magnetic_order": "ferromagnetic", "kind_of_order_is_decided_in_this_method": true, "net_moment_μB_per_formula_unit": 1.0, "dimensions_of_bonding": 3, "is_polar": false, "nearest_neighbours_Å": {"Ti–O": 1.96, "Y–O": 2.23, "Ba–O": 2.97}, "neighbours": {"Ba": "12 O at 2.97 Å [BaO₁₂ cuboctahedron]", "Y": "6 O at 2.23 Å [YO₆ octahedron]", "Ti": "6 O at 1.96 Å [TiO₆ octahedron]", "O": "1 Ti at 1.96 Å, 1 Y at 2.23 Å and 4 Ba at 2.97 Å"}, "shortest_distances_of_other_pairs_Å": {"Ba–Y": 3.63, "Ba–Ti": 3.63}, "lowest_mixture_of_other_formulas": [{"formula": "Ba6Y2Ti4O17", "space_group": "P6_3/mmc", "share_of_atoms": 0.725, "formation_energy_eV_per_atom": -3.438, "structure_is_from": "the Materials Project"}, {"formula": "BaO2", "space_group": "I4/mmm", "share_of_atoms": 0.15, "formation_energy_eV_per_atom": -2.087, "structure_is_from": "the Materials Project"}, {"formula": "Y2O3", "space_group": "Ia-3", "share_of_atoms": 0.125, "formation_energy_eV_per_atom": -3.871, "structure_is_from": "the Materials Project"}], "energy_above_that_mixture_meV_per_atom": 74}, "structure": {"cell": {"a": 8.39}, "sites": [["Ba", "8c", 0.25, 0.25, 0.25], ["Y", "4a", 0, 0, 0], ["Ti", "4b", 0.5, 0.5, 0.5], ["O", "24e", 0.2659, 0, 0]], "relaxed_in": "r²SCAN", "before_relaxation": {"source": "a calculated one from the Alexandria database", "space_group": "Fm-3m", "cell": {"a": 8.477}, "sites": [["Ba", "8c", 0.25, 0.25, 0.25], ["Y", "4a", 0, 0, 0], ["Ti", "4b", 0.5, 0.5, 0.5], ["O", "24e", 0.2658, 0, 0]]}}, "notes_on_the_results": {"notes": ["Through its 12 O, Ba shares faces with 6 Ba, 4 Y and 4 Ti, and corners with 12 Ba. Through its 6 O, Y shares faces with 8 Ba, and corners with 6 Ti. Through its 6 O, Ti shares faces with 8 Ba, and corners with 6 Y.", "The crystal's carriers and moments are those of holes in its anions' p bands. A functional without exact exchange spreads such holes too far, and so can a hybrid on the same symmetric structure. A real crystal would probably trap them, on single anions or in bonds between two, and not be a magnetic metal."]}, "run_times": {"relaxation_and_ground_state": ["The learned potential PET-MAD, first guess at the structure, which DFT may not use (10 atoms): 17 s on 4 vCPUs (AMD EPYC).", "r²SCAN single point, 9 runs: from 4 s (10 atoms, 6×6×6 k-mesh, light settings) to 53 s (20 atoms, 108 k-points, spin-polarised, light settings) on 4 vCPUs (AMD EPYC), summing to 2.5 min.", "r²SCAN single point, 2 runs (20 atoms, 108 k-points, spin-polarised, light settings): 9 s each on 16 vCPUs (AMD EPYC).", "r²SCAN relaxation (10 atoms, 7×7×7 k-mesh, spin-polarised, 5 steps): 7 s on 16 vCPUs (AMD EPYC).", "r²SCAN single point with band energies (10 atoms, 9×9×9 k-mesh, bands at 68 k-points, spin-polarised): 9 s on 16 vCPUs (AMD EPYC).", "r²SCAN single point with band energies (10 atoms, 9×9×9 k-mesh, bands at 8 k-points, spin-polarised): 17 s on 4 vCPUs (AMD EPYC).", "Together these used 21 vCPU-minutes."]}}